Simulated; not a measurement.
{"property": "capture of carriers at a defect's level", "host": "α-quartz SiO₂", "formula": "SiO2", "space_group": "P3_221", "defect": "Al on a site of Si next to S on a site of O", "symbol": "Al_Si–S_O", "level": "(+1/0)", "series": ["Capture at the levels of Al_Si–S_O in α-quartz SiO₂", "Capture at the (+1/0) level of Al_Si in α-quartz SiO₂, alone and with a neighbouring defect", "Capture at the (+1/0) level of S_O in α-quartz SiO₂, alone and with a neighbouring defect"], "method": "Every value is calculated by DFT, and not measured, in our plane-wave PAW DFT code. Each is under its method's name: the screened hybrid HSE06; DD-r²SCAN, which is r²SCAN with a share of 1/ε∞ = 0.417 of unscreened exact exchange; the middle-range hybrid HISS; or plain r²SCAN, whose gap is too narrow. The cell has 144 sites, on r²SCAN's lattice, with one mean-value k-point and smooth cutoffs centred on 510 eV (HSE06 and HISS) and 540 eV (DD-r²SCAN and r²SCAN). Each charge's start came from a search of many sites, shapes and spins in r²SCAN and HSE06, on an earlier build. HSE06 relaxed those starts. To find two states that a downhill path joins, one charge's structure is then given the other charge and relaxed. Each method relaxed both states at those spins, and followed each along the line through the minima, with closed shells kept unpolarised. Lower electronic states were searched for at both minima's structures, and not at the other points. The points take a looser SCF tolerance than the default, which moved a test's energy by under 0.2 meV. Where the carrier leaves its orbital on the defect, the difference of the two curves is extended as a straight line. Levels have Kumagai and Oba's correction (Phys. Rev. B 89, 195205), and count from that method's own band edges. The ions beyond the cell are added, as a second vibration that a point charge displaces, to the relaxation energies, Huang–Rhys factors, light, barriers and cross-sections. Cross-sections follow Alkauskas, Yan and Van de Walle (Phys. Rev. B 90, 075202), on each method's anharmonic curves. All take HSE06's electron–phonon coupling with the bands within 26 meV of the edge, uncorrected for the cell's charge, and a point charge's Sommerfeld factor at HSE06's harmonic mean mass. That analysis is by our own code. There is no spin–orbit coupling, dispersion term, vibrational entropy or narrowing of the gap by vibrations.", "lab_check": {"result": "This kind missed most of the marks that were set before it was compared with measurements. Only its levels passed. The figures are HSE06's, mostly for Si, Ge and GaN, and no gate oxide or silicon nitride was checked.", "levels": "Passed in HSE06 and DD-r²SCAN, and missed in the other two. 55 of 57 were found, and missed by 0.13 eV on average (10% of the gap), and by up to 0.67. DD-r²SCAN's missed by 0.13, HISS's by 0.18 and r²SCAN's by 0.28. Differences within a host missed by 0.14 eV, which is 90% of their mean size, though those over 0.2 eV had the right sign in 93% of pairs. The only three in oxides (Ga₂O₃ and ZnO) were all about 0.4 eV too shallow (34 to 71% of their depth). HSE06's gaps of GaN and AlN are 8% too narrow, and the other hybrids' 5 to 16% too wide. Oxides' gaps may be further off.", "relaxation_energies": "Missed. 20 were too large by 0.17 eV on average (53% of the measured mean), as an offset and not a factor, and the other hybrids' were larger still. In GaN about 0.07 eV of that comes from how the measured ones are defined. Changes within a host were good to 28%, and those over 0.1 eV had the right sign in 96% of pairs. Ten phonon energies were 37% too low, largely as they leave out the ions beyond the cell.", "light": "Missed. All 16 energies were too low, by 0.45 eV on average (17%; DD-r²SCAN's missed by 12% and HISS's by 11%) and by up to 1.3 in ZnO, though changes over 0.2 eV within a host all had the right sign. Ten widths in GaN were within 11% on average, but their order was unreliable.", "cross_sections": "Missed badly. 30 of 44 got a value. The 16 that release under three times their relaxation energy were off by a median factor of 10, and by up to 10⁵. The other 14 were off by a median factor of about 6,000, and by up to 10¹⁰ or more, nearly all too low, as were all 7 at attractive centres.", "barriers": "Missed. The cross-sections' own had a value for only 11, which missed by 0.02 eV on average, or as much as their size. Of the 16 classical barriers on the curves, 8 were under 0.1 eV, and the rest were 0.12 to 2.3 eV. So a high barrier or a small cross-section here doesn't show that the real capture is slow."}, "known_error": "A random sample, of 69 levels of 25 defects, was repeated in HSE06 in a cell about twice as large, at one k-point. In gaps over 2 eV the levels moved by 0.3% of the gap on average, the relaxation energies by 1.5% of their mean and the barriers by 5% of theirs. In narrower gaps those were 1.3%, 7% and 27%, the last mostly in a few cases. Cross-sections typically moved under twofold, but at worst by over 10⁵ (in Ge). By the later, fuller set of those repeats, about one in nine distances between the minima, and one in seven Huang–Rhys factors, moved by 10% or more. Searching 26 crossings in all coordinates changed their barriers by about 20% of their mean, and lowered 5 by over 0.1 eV. In a small cell, VASP's HSE06 repeated 172 sums of the two relaxation energies to 0.3% of their mean in the wider gaps, and to 0.5% in the narrower. In one more it ended in another electronic state, and was 55% higher. A barrier that rests on an extended curve is rough. Searching 61 defects again, with three times the random moves, found a lower state at 7 of their 183 stable charges (4%).", "definitions": "Q is the mass-weighted distance along the straight line from the higher charge's minimum (x = 0) to the lower's (x = 1). A charge's relaxation energy is its energy at the other's structure above its own minimum. Its phonon energy is from the cell's curvature along Q about that minimum, and its Huang–Rhys factor counts the phonons in its relaxation. A barrier on the curves is the least classical energy at which the two states meet, with the carrier at its band's edge. Tunnelling or a crossing off the line can make a real activation energy far lower, and a repulsive centre's field adds to it. Marcus's is (released − λ)²/4λ, for the mean relaxation energy λ, where the two are within twofold. A capture is inverted if it releases more than the final charge's relaxation energy. Light's energies are vertical ones, between the level and that band's edge. They're given where they lie in the gap and both charges keep the carrier on the defect, and don't show that it glows. A width is at half height, for a Gaussian. It takes one vibration along the line for all those in the cell, and so is narrower than they would give wherever soft and stiff ones both take part. A cross-section is for direct capture by many phonons alone, into one final structure, and is the coefficient over √(3kT/m), with the density-of-states mass. It leaves out capture through excited or hydrogen-like states, other vibrations, Auger capture and light, so a real one can be far larger. The carrier is taken to be in its band, though many oxides trap holes by themselves. A host's atom between the sites, with an empty site beside it, has sometimes just swung aside by about 1 Å, with its bonds whole. A small v is a vacancy.", "notes_with_values_in_HSE06_unless_they_name_another_method": ["Some of these results are doubtful; see the notes after them."], "band_gap_eV": {"HSE06": 7.82, "DD-r²SCAN": 10.58, "HISS": 8.97, "r²SCAN": 6.61}, "level_above_valence_band_eV": {"HSE06": 1.83, "DD-r²SCAN": 3.22, "HISS": 2.42, "r²SCAN": 0.79}, "distance_between_the_minima_u½Å": {"HSE06": 10.94, "DD-r²SCAN": 11.55, "HISS": 11.39, "r²SCAN": 10.59}, "longest_move_of_an_atom_Å": {"HSE06": 0.93, "DD-r²SCAN": 0.91, "HISS": 0.93, "r²SCAN": 0.93}, "part_of_each_relaxation_energy_from_ions_beyond_the_cell_eV": 0.33, "states": [{"charge": 1, "net_spin_μB": 0, "structure_in_HSE06": "One S lies 0.75 Å from a 2-fold site of O, with 1 O at 1.77 Å and 1 Si at 2.19 Å. One Al lies between the sites, with 4 O at 1.68 to 1.96 Å. A 4-fold site of Si is empty, 1.60 Å from the S and 1.36 Å from the Al. Those two atoms are 2.89 Å apart.", "relaxation_energy_eV": {"HSE06": 2.46, "DD-r²SCAN": 3.08, "HISS": 2.98, "r²SCAN": 1.6}, "phonon_energy_meV": {"HSE06": 39, "DD-r²SCAN": 39, "HISS": 40, "r²SCAN": 38}, "Huang_Rhys_factor": {"HSE06": 57.0, "DD-r²SCAN": 73.0, "HISS": 70.0, "r²SCAN": 37.0}}, {"charge": 0, "net_spin_μB": 1, "structure_in_HSE06": "One S lies 0.60 Å from a 2-fold site of O, with 1 Si at 2.12 Å and 1 Al at 2.32 Å. One Al lies 0.45 Å from a 4-fold site of Si, with 3 O at 1.69 to 1.71 Å and 1 S at 2.32 Å. Those two atoms are 2.32 Å apart.", "relaxation_energy_eV": {"HSE06": 4.12, "DD-r²SCAN": 4.58, "HISS": 4.49, "r²SCAN": 3.99}, "phonon_energy_meV": {"HSE06": 28, "DD-r²SCAN": 27, "HISS": 27, "r²SCAN": 28}, "Huang_Rhys_factor": {"HSE06": 140.0, "DD-r²SCAN": 160.0, "HISS": 160.0, "r²SCAN": 130.0}}], "electron_capture": {"reaction": "Al_Si–S_O(+1) + e⁻ → Al_Si–S_O(0)", "centre": "attractive", "energy_released_eV": {"HSE06": 5.99, "DD-r²SCAN": 7.36, "HISS": 6.55, "r²SCAN": 5.82}, "barrier_rests_on_an_extended_curve_in": "HSE06, DD-r²SCAN, HISS and r²SCAN", "barrier_on_the_curves_eV": {"HSE06": "0.6 to 0.9, by where the extension begins"}, "Marcus's_barrier_eV": {"HSE06": 0.55, "DD-r²SCAN": 0.81, "HISS": 0.53}, "emitted_light_eV": {"HSE06": 1.87, "DD-r²SCAN": 2.78, "HISS": 2.06, "r²SCAN": 1.82}, "its_width_at_0_K_eV": {"HSE06": 0.7, "DD-r²SCAN": 0.74, "HISS": 0.73, "r²SCAN": 0.7}, "absorbed_light_that_frees_the_carrier_eV": {"DD-r²SCAN": 10.45}, "doubts_on_the_cross_section": "An attractive centre often captures much faster through its hydrogen-like states.", "direct_multiphonon_cross_section_at_300_K_cm²": {"DD-r²SCAN": 3.6e-22, "HISS": 1.8e-18, "r²SCAN": 1e-17}, "its_range_among_the_hybrids_in_decades": 3.7, "in_HSE06": {"coupling_eV_per_u½Å": 0.014, "coupling_taken_at": "Al_Si–S_O(0)", "Sommerfeld_factor_at_300_K": 25.0}}, "hole_capture": {"reaction": "Al_Si–S_O(0) + h⁺ → Al_Si–S_O(+1)", "centre": "neutral", "energy_released_eV": {"HSE06": 1.83, "DD-r²SCAN": 3.22, "HISS": 2.42, "r²SCAN": 0.79}, "barrier_rests_on_an_extended_curve_in": "DD-r²SCAN and HISS", "barrier_on_the_curves_eV": {"DD-r²SCAN": 0.01, "HISS": "0.3 to 0.4, by where the extension begins"}, "Marcus's_barrier_eV": {"HSE06": 0.16, "DD-r²SCAN": 0.02, "HISS": 0.12}, "emitted_light_eV": {"DD-r²SCAN": 0.13}, "absorbed_light_that_frees_the_carrier_eV": {"HSE06": 5.95, "DD-r²SCAN": 7.8, "HISS": 6.92, "r²SCAN": 4.78}, "doubts_on_the_cross_section": "With the coupling at Al_Si–S_O(0) instead, HSE06 gives 1.6e-20 cm². A value over 1.0e-14 cm² passes what s-wave scattering allows at 300 K, so it only shows that the capture is very fast.", "direct_multiphonon_cross_section_at_300_K_cm²": {"HSE06": 7e-19, "DD-r²SCAN": 1.2e-14, "r²SCAN": 4.1e-23}, "its_range_among_the_hybrids_in_decades": 4.2, "in_HSE06": {"coupling_eV_per_u½Å": 0.0043, "coupling_taken_at": "Al_Si–S_O(+1)", "Sommerfeld_factor_at_300_K": 1.0, "coefficient_at_300_K_cm³_per_s": 4e-12, "cross_section_cm²": {"150 K": 6.9e-23, "450 K": 1.4e-17}, "its_activation_energy_near_300_K_eV": 0.24}}, "agreement_between_methods": {"the_level_lies": {"in the gap's lower half": "HSE06, DD-r²SCAN, HISS and r²SCAN"}, "the_lower_barrier_on_the_curves_is": {"the hole's": "DD-r²SCAN and r²SCAN"}, "the_electron's_capture_is": {"inverted": "HSE06, DD-r²SCAN, HISS and r²SCAN"}, "the_hole's_capture_is": {"not inverted": "HSE06, HISS and r²SCAN", "inverted": "DD-r²SCAN"}, "range_of_λ_among_the_hybrids_as_percent_of_its_mean": 15}, "atoms_in_HSE06": {"orbital_that_takes_the_carrier": "By Löwdin's projections at x = 0.5 and one k-point, which can make like atoms differ, it has 68% on S1 (mostly p) and 16% on O1 (mostly p), and 0% on the half of the atoms that is furthest from the defect.", "bonds_and_near_distances_that_change_most_Å_from_+1_to_0": ["O1–S1 1.766 → 3.023", "O4–Al1 1.959 → 3.184", "S1–Al1 2.889 → 2.322", "O1–Al1 1.880 → 1.693", "Si1–O1 1.727 → 1.587", "Si2–O4 1.756 → 1.623"], "columns": "atom | place at x = 0, in Å from the defect's middle | move to x = 1, in Å | moments at x = 0 and 1, in μB | Bader charges likewise", "nearest_atoms": ["S1 | -0.58 -0.84 1.08 | -0.36 -0.03 0.16 | 0.00 0.78 | -0.14 -0.78", "Al1 | 0.70 0.65 -1.03 | -0.51 -0.23 0.71 | 0.00 0.02 | 2.58 2.56", "O1 | 0.78 0.25 0.80 | 0.84 0.33 -0.22 | 0.00 0.02 | -1.44 -1.67", "O2 | -0.46 1.86 -0.95 | -0.22 -0.04 0.26 | 0.00 0.00 | -1.67 -1.68", "O3 | 0.24 -0.83 -1.69 | -0.15 0.01 0.20 | 0.00 0.03 | -1.67 -1.66", "O4 | 2.24 0.92 -2.22 | 0.21 0.07 -0.28 | 0.00 0.00 | -1.70 -1.68", "Si1 | 2.16 -0.05 1.79 | 0.33 0.00 -0.04 | 0.00 0.00 | 3.34 3.34", "Si2 | 2.37 -0.14 -3.61 | 0.03 0.04 -0.09 | 0.00 0.00 | 3.33 3.35", "O5 | 3.35 -0.11 0.74 | 0.62 -0.23 0.44 | 0.00 0.00 | -1.68 -1.67"]}, "curves_in_HSE06": {"columns": "x | Q in u½Å | the cell's energy in eV above its own minimum, of Al_Si–S_O(+1) | of Al_Si–S_O(0). Brackets mark a point that the curve leaves out, as one charge's electrons are changing their state there or before it, and a dash one that wasn't obtained.", "points": ["-0.28 | -3.10 | 2.661 | –", "-0.22 | -2.44 | 1.448 | (6.577)", "-0.16 | -1.73 | 0.635 | (5.599)", "-0.10 | -1.10 | 0.229 | (4.894)", "0.00 | 0.00 | 0.000 | 3.789", "0.12 | 1.37 | 0.241 | 2.690", "0.25 | 2.73 | 0.792 | 1.987", "0.38 | 4.10 | 1.450 | 1.589", "0.50 | 5.47 | 2.024 | 1.318", "0.62 | 6.83 | 2.279 | 0.994", "0.75 | 8.20 | 2.255 | 0.563", "0.88 | 9.57 | 2.130 | 0.167", "1.00 | 10.94 | 2.123 | 0.000", "1.12 | 12.23 | 2.384 | 0.177", "1.22 | 13.31 | 2.852 | 0.605", "1.33 | 14.53 | 3.657 | 1.394", "1.45 | 15.85 | 4.839 | 2.591"]}, "host_crystal": {"primitive_cell_Å": ["4.9192 0.0000 0.0000", "-2.4596 4.2602 0.0000", "0.0000 0.0000 5.4160"], "supercell_matrix": [[-2, 1, 0], [-2, -3, 0], [2, 1, 2]], "nearest_image_Å": 13, "means_over_directions_in_r²SCAN": {"optical_permittivity": 2.4, "static_permittivity": 4.5, "mean_longitudinal_optical_phonon_meV": 124}, "masses_of_one_band_and_valley_in_HSE06": {"electron": {"density_of_states": 0.49, "harmonic_mean": 0.49}, "hole": {"density_of_states": 4.2, "harmonic_mean": 3.0}}}, "notes_on_the_results": {"notes_with_values_in_HSE06_unless_they_name_another_method": ["In Al_Si–S_O(+1), Al has left its site.", "At the other charge's structure Al_Si–S_O(+1) has a lower electronic state than the one whose values are given: by 0.45 eV in HSE06 (net spin 2 μB), 0.82 eV in DD-r²SCAN (net spin 2 μB), 0.63 eV in HISS (net spin 2 μB) and 0.33 eV in r²SCAN (net spin 2 μB).", "In HSE06 the range of the electron's barrier includes an extension from a point at which two orbitals seem to mix, which tends to be too high.", "In HSE06 and r²SCAN a curve has a hump between the minima, so the straight line is a poor path, and its barriers, phonon energies and cross-sections may be far off.", "In DD-r²SCAN and HISS the carrier changes its orbital on the defect between the minima. The curves keep to one orbital, so barriers beyond that change are less sure.", "In DD-r²SCAN and HISS an atom moves by over 0.6 Å, so one straight vibration describes the change only roughly.", "A level that involves a strongly relaxed state can depend on the cell. "]}, "run_times": ["HSE06 relaxation and search for lower electronic states in our DFT code, 3 runs (144 atoms): 23 to 33 s each on one H100.", "HSE06 in our DFT code: both charges' relaxations, the points of both curves, and the searches for lower electronic states (144 atoms): 205 s on one H100.", "HSE06 relaxation of the perfect supercell, and band edges in the primitive cell, in our DFT code (144 atoms): 15 s on one H200.", "HSE06 electron–phonon couplings with the band edges in our DFT code (144 atoms): 114 s on one H100.", "DD-r²SCAN in our DFT code: both charges' relaxations, the points of both curves, and the searches for lower electronic states (144 atoms): 305 s on one H100.", "DD-r²SCAN relaxation of the perfect supercell, and band edges in the primitive cell, in our DFT code (144 atoms): 14 s on one H200.", "HISS in our DFT code: both charges' relaxations, the points of both curves, and the searches for lower electronic states (144 atoms): 308 s on one H100.", "HISS relaxation of the perfect supercell, and band edges in the primitive cell, in our DFT code (144 atoms): 24 s on one H200.", "r²SCAN in our DFT code: both charges' relaxations, the points of both curves, and the searches for lower electronic states (144 atoms): 720 s on 32 vCPUs (Intel Xeon 6975P-C).", "r²SCAN relaxation of the perfect supercell, and band edges in the primitive cell, in our DFT code (144 atoms): 10 s on 32 vCPUs (AMD EPYC)."]}